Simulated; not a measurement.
{"formula": "NaReCl6", "space_group": "C2/m", "property": "effective masses", "method": {"name": "r²SCAN+rVV10 without spin–orbit coupling or phonons, as the bare bands' conductivity masses, averaged over each edge's carriers at 300 K", "program": "The DFT code and BoltzTraP2 26.3.1"}, "notes": ["A carrier's mass is the harmonic mean over directions.", "The distance to the next band is the least at one k-point, among the states within 0.1 eV of the edge.", "The masses are averaged over magnetic domains.", "Spin–orbit coupling on its heavy atoms can change the masses markedly.", "The moments are held in their order, which a real crystal may have lost at 300 K. Another order, even of nearly the same energy, can halve or double a heavy mass.", "The remaining notes are on the crystal's structure and ground state.", "Without a U, the gap in r²SCAN+rVV10 of a compound with moments on an open d shell can be several times too narrow.", "The magnetic orders were compared without spin–orbit coupling, which is strong on Re, and can change which is lowest.", "r²SCAN+rVV10 can choose the wrong magnetic order, or give one to a crystal that really has none."], "caution": "Some of these results are doubtful; see the notes after them.", "values": {"electron_mass_mₑ": 7.6, "electron_masses_by_direction_mₑ": {"at 3° from c": 4.6, "along b": 7.8, "at 3° from the normal to the bc plane": 20}, "electron_mass_within_layers_mₑ": 7.4, "electron_density_of_states_mass_mₑ": 9.8, "effective_density_of_conduction_states_at_300_K_per_cm3": 7.6e+20, "distance_to_the_next_conduction_band_of_its_spin_eV": 0.7, "hole_mass_mₑ": 5.9, "hole_masses_by_direction_mₑ": {"at 3° from c": 3.2, "along b": 7.8, "at 3° from the normal to the bc plane": 14}, "hole_mass_within_layers_mₑ": 5.2, "hole_density_of_states_mass_mₑ": 8.0, "effective_density_of_valence_states_at_300_K_per_cm3": 5.6e+20, "distance_to_the_next_valence_band_of_its_spin_eV": 0.11}, "structure": {"cell": {"a": 6.546, "b": 10.33, "c": 6.16, "beta": 106.88}, "sites": [["Na", "2a", 0, 0, 0], ["Re", "2d", 0, 0.5, 0.5], ["Cl", "4i", 0.2645, 0, 0.7122], ["Cl", "8j", 0.1989, 0.3391, 0.7326]], "relaxed_in": "r²SCAN+rVV10", "starting_structure": "a calculated one from the Alexandria database"}, "ground_state": {"method": "r²SCAN+rVV10", "program": "dft", "energy_above_hull_meV_per_atom": 34, "magnetic_order": "antiferromagnetic", "kind_of_order_is_decided_in_this_method": false}, "notes_on_the_results": {"notes": ["The gap of these bands, 0.17 eV, is well under HSE06's, 1.08, so their edges may be other states than the real ones, or have other shapes.", "The magnetic cell is twice as large as the crystal's primitive cell. That folds the bands, so the next band can be the same one, brought from another wavevector.", "The remaining notes are on the crystal's structure and ground state.", "The magnetic order is undecided, since the lowest states are too close to rank with confidence.", "In its magnetic order, a distortion strains the crystal by up to 1.1% and shifts atoms by up to 0.03 Å, which is averaged out in the structure that is given."], "on_the_method": {"known_error": "We have no test on magnets or on bands as narrow as its electrons' and holes', whose masses depend strongly on the functional, and whose real carriers often hop as small polarons."}}, "run_times": {"this_property": ["r²SCAN+rVV10 single point with band energies, 6 runs (16 atoms, 256 k-points, spin-polarised): from 26 s (bands at 74 k-points) to 96 s (bands at 320 k-points) on 16 vCPUs, summing to 4.8 min.", "BoltzTraP2, band interpolation and Boltzmann transport (16 atoms, 6 bands, 468 irreducible k-points): 6 s on 4 vCPUs (AMD EPYC).", "Together these used 77 vCPU-minutes."]}}